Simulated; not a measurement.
{"formula": "Pt7InSb2", "space_group": "I4/mmm", "property": "optical response and colour of a metal", "method": {"name": "r²SCAN", "program": "dft", "known_error": "In our tests on 21 metals, its reflectance near 633 nm missed the measured one by 4 percentage points in the median, but by 19 to 28 in copper, TiN and AuAl₂, and in an earlier test by 38 in VN."}, "notes": ["The spectrum is that of independent particles, without local fields or spin–orbit coupling. The free electrons' damping isn't calculated, but taken as 0.1 eV. The transitions between bands are smeared by 0.1 eV, and their lifetimes, which would smooth peaks and dips, are left out.", "A reflectance is a flat surface's at normal incidence, and the colour is that of its mirror reflection in daylight. They and ε are means over polarisations. The film is free-standing and has that mean ε, and the sunlight is AM1.5G. The sphere is far smaller than the wavelength, and a value for a range is a mean over photon energy.", "The lowest plasmon is taken as the first energy at which ε₁ rises through zero with an ε₂ under 2, or under 5 if that zero is sharp."], "values": {"unscreened_plasma_energy_of_free_electrons_eV": 5.02, "least_unscreened_plasma_energy_over_polarisations_eV": 4.73, "polarisation_of_plasmon_and_onset": "along c", "lowest_plasmon_eV": null, "interband_onset_eV": null, "reflectance_percent": {"450 nm": 58, "550 nm": 62, "633 nm": 66, "650 nm": 66}, "permittivity_at_633_nm": {"ε1": -8.9, "ε2": 23}, "interband_ε2": {"0.5 eV": 39, "0.75 eV": 60, "1 eV": 48, "1.25 eV": 32, "1.5 eV": 33, "2 eV": 22, "3 eV": 12, "5 eV": 6.8}, "plasmonic_quality_−ε1/ε2_at_633_nm": 0.38, "colour_CIELAB": {"L*": 83, "a*": 1, "b*": 4, "C*": 4}, "sunlight_absorbed_by_an_opaque_piece_percent": 36, "daylight_through_a_10_nm_film_percent": 21, "width_of_hyperbolic_range_eV": 0.0, "absorption_of_a_small_sphere_in_water_um2_per_um3": {"400 to 700 nm": 16, "700 to 1350 nm": 3.8}, "mean_interband_ε2_from_800_to_2500_nm": 44}, "structure": {"cell": {"a": 3.985, "c": 22.744}, "sites": [["Pt", "2a", 0, 0, 0], ["Pt", "4d", 0, 0.5, 0.25], ["Pt", "8g", 0, 0.5, 0.0901], ["In", "2b", 0, 0, 0.5], ["Sb", "4e", 0, 0, 0.1687]], "relaxed_in": "r²SCAN", "starting_structure": "a calculated one from the Alexandria database"}, "ground_state": {"method": "r²SCAN", "program": "dft", "energy_above_hull_meV_per_atom": 13, "magnetic_order": "none"}, "notes_on_the_results": {"notes": ["The free electrons' plasma energy is 5.02 eV (4.7 across c and 5.6 along c). The plasmon is given for light polarised along c, where the crystal conducts best. That polarisation's ε₁ first rises through zero at 0.66 eV, but with an ε₂ of 78 that is too damped to count as a plasmon. That polarisation has no plasmon up to 24 eV.", "Up to 8 eV, the mean ε₂ of the transitions between bands has a local peak of 68 at 0.8 eV. For light polarised along c, the ε₂ of the transitions between bands is already over 1 at 0.3 eV, the lowest energy that is looked at, so no onset is given.", "At 633 nm, by axis, ε is −5.4 + 27i across c and −16 + 17i along c. Depending on the polarisation, it reflects 62% across c and 73% along c, a contrast of 11 points.", "The absorption of a small sphere of it in water has no strong, clear peak between 0.5 and 5 eV, but rises to 65 μm² per μm³ by 5 eV. The sphere's plasmon needs ε₁ near −3.5 and a small ε₂.", "From 5.26 eV to 6.33 eV, ε₁ is negative for one polarisation and positive for another, and that is the widest of several such stretches. But to count as hyperbolic it has to be larger in size than ε₂ in both, and no such range is 0.05 eV wide. Within that stretch it comes nearest at 5.55 eV, where ε is −0.39 + 6.3i across c and 0.38 + 6.0i along c."]}, "run_times": {"this_property": ["r²SCAN single point with independent-particle optics (10 atoms, 324 k-points, 162-point k-mesh for the optics, 175 bands, k·p interpolation between the k-points): 2.4 min on 4 vCPUs (AMD EPYC)."]}}